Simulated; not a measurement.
{"formula": "Sr", "space_group": "Fm-3m", "property": "the thermal expansion, the Grüneisen parameter, and the volume and bulk modulus when warm", "method": {"name": "quasi-harmonic phonons, starting from the crystal as relaxed in r²SCAN", "program": "dft", "settings": {"functional": "PBEsol", "axes": false}, "run_in": "PBEsol", "in_general": "Phonons at a few wavevectors are calculated with the crystal pulled and pushed, after relaxing it in the chosen functional. Grüneisen's relation gives the expansion, at the volume of 0 K. Further anharmonicity and magnetic disorder are left out. For 50 simple crystals at 300 K, PBEsol and r²SCAN were typically 5–10% off measurement, and one time in ten a quarter off (Adachi, 2009; Corruccini and Gniewek, 1961; others). The DFT code gives the forces and stresses. Our own scripts take the compliance and the phonons by finite differences, and sum over the modes. Learned potentials, on structures that they relaxed, usually guide the choice of wavevectors and swelling."}, "values": {"mean_linear_thermal_expansion_at_300_K_by_PBEsol_in_10⁻⁶/K": null, "mean_linear_thermal_expansion_from_300_to_1000_K_by_PBEsol_in_10⁻⁶/K": null, "mean_Grüneisen_parameter_at_300_K_by_PBEsol": null, "thermal_pressure_coefficient_at_300_K_by_PBEsol_in_MPa/K": null, "Reuss_bulk_modulus_at_300_K_by_PBEsol_in_GPa": null, "heat_capacity_at_constant_pressure_at_300_K_by_PBEsol_in_J/(K·mol_of_atoms)": null, "volume_at_300_K_with_vibrations_by_PBEsol_in_Å³_per_atom": null, "mean_linear_thermal_expansion_at_300_K_in_the_full_quasi-harmonic_approximation_by_PBEsol_in_10⁻⁶/K": null, "share_of_the_positive_part_of_the_expansion_at_300_K_that_modes_with_a_negative_Grüneisen_parameter_cancel_by_PBEsol_in_%": null}, "structure": {"cell": {"a": 6.116}, "sites": [["Sr", "4a", 0, 0, 0]], "relaxed_in": "r²SCAN", "starting_structure": "a measured one from the Crystallography Open Database"}, "notes_on_the_results": {"notes": ["Thermal expansion, quasi-harmonic to first order, in the DFT code with PBEsol, after relaxing the crystal again in that method, to 51.86 Å³ per atom (9% less than in r²SCAN). There it has lost its moments, so it is in another electronic state. The expansion isn't settled, since that state's volume is 9% smaller than the ground state's, so its expansion would be another crystal's.", "Structure in PBEsol: {\"group\": \"Fm-3m\", \"cell\": {\"a\": 5.92}, \"sites\": [[\"Sr\", \"4a\", 0, 0, 0]]} Neighbours: Sr has 12 Sr at 4.19 Å [cuboctahedron]."]}, "run_times": {"this_calculation": ["PBEsol single point (1 atom, 6×6×6 k-mesh, spin-polarised): 2 s on 4 vCPUs (AMD EPYC).", "PBEsol relaxation, 5 runs (1 atom): from 5 s (16×16×16 k-mesh, 2 steps) to 19 s (12×12×12 k-mesh, spin-polarised, 6 steps) on 4 vCPUs, summing to 61 s.", "Together these used 4.2 vCPU-minutes."]}}